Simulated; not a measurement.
{"formula": "C12H11BrN2O2", "space_group": "P-1", "property": "electric field gradients and quadrupole couplings", "method": {"name": "r²SCAN+rVV10", "program": "dft", "known_error": "In our tests on 74 crystals, 83 quadrupole couplings of various elements lay typically 10% from the measured ones, and within 25% four times in five, though small ones can be far off."}, "notes": ["The gradients are for atoms at rest. Vzz is the tensor's principal value of largest size. A coupling is the size of eQVzz/h, for the isotope's tabulated quadrupole moment Q (Stone, IAEA, INDC(NDS)-0833, 2021). A site's number counts its element's sites in the structure's order.", "Our tests had no ²H, and no ¹⁴N in a molecule. Where water or a CH₃, NH₃ or NH₄ group turns, a measured coupling is an average, and can be far smaller.", "The remaining notes are on the crystal's structure and ground state.", "In a crystal of molecules, the gap in r²SCAN+rVV10 was typically 35 to 45% narrower than by G₀W₀ in our tests."], "caution": "Some of these results are doubtful; see the notes after them.", "values": {"sites": {"C1": {"Vzz_1e21_V_per_m2": 2.59, "asymmetry": 0.17}, "C2": {"Vzz_1e21_V_per_m2": 2.47, "asymmetry": 0.18}, "C3": {"Vzz_1e21_V_per_m2": -2.88, "asymmetry": 0.11}, "C4": {"Vzz_1e21_V_per_m2": 1.63, "asymmetry": 0.85}, "C5": {"Vzz_1e21_V_per_m2": -2.84, "asymmetry": 0.96}, "C6": {"Vzz_1e21_V_per_m2": 3.54, "asymmetry": 0.85}, "C7": {"Vzz_1e21_V_per_m2": -3.24, "asymmetry": 0.66}, "C8": {"Vzz_1e21_V_per_m2": -3.68, "asymmetry": 0.01}, "C9": {"Vzz_1e21_V_per_m2": 2.42, "asymmetry": 0.21}, "C10": {"Vzz_1e21_V_per_m2": 2.53, "asymmetry": 0.15}, "C11": {"Vzz_1e21_V_per_m2": 0.61, "asymmetry": 0.23}, "C12": {"Vzz_1e21_V_per_m2": 5.11, "asymmetry": 0.1}, "H1": {"Vzz_1e21_V_per_m2": 3.02, "asymmetry": 0.16, "isotope": "2H", "quadrupole_coupling_size_MHz": 0.208, "highest_NQR_line_MHz": 0.165}, "H2": {"Vzz_1e21_V_per_m2": 2.9, "asymmetry": 0.07, "isotope": "2H", "quadrupole_coupling_size_MHz": 0.201, "highest_NQR_line_MHz": 0.154}, "H3": {"Vzz_1e21_V_per_m2": 2.84, "asymmetry": 0.09, "isotope": "2H", "quadrupole_coupling_size_MHz": 0.196, "highest_NQR_line_MHz": 0.151}, "H4": {"Vzz_1e21_V_per_m2": 2.83, "asymmetry": 0.03, "isotope": "2H", "quadrupole_coupling_size_MHz": 0.196, "highest_NQR_line_MHz": 0.148}, "H5": {"Vzz_1e21_V_per_m2": 2.79, "asymmetry": 0.04, "isotope": "2H", "quadrupole_coupling_size_MHz": 0.193, "highest_NQR_line_MHz": 0.146}, "H6": {"Vzz_1e21_V_per_m2": 2.56, "asymmetry": 0.09, "isotope": "2H", "quadrupole_coupling_size_MHz": 0.177, "highest_NQR_line_MHz": 0.136}, "H7": {"Vzz_1e21_V_per_m2": 2.78, "asymmetry": 0.09, "isotope": "2H", "quadrupole_coupling_size_MHz": 0.192, "highest_NQR_line_MHz": 0.149}, "H8": {"Vzz_1e21_V_per_m2": 2.7, "asymmetry": 0.08, "isotope": "2H", "quadrupole_coupling_size_MHz": 0.186, "highest_NQR_line_MHz": 0.144}, "H9": {"Vzz_1e21_V_per_m2": 2.66, "asymmetry": 0.09, "isotope": "2H", "quadrupole_coupling_size_MHz": 0.184, "highest_NQR_line_MHz": 0.142}, "H10": {"Vzz_1e21_V_per_m2": 2.89, "asymmetry": 0.06, "isotope": "2H", "quadrupole_coupling_size_MHz": 0.2, "highest_NQR_line_MHz": 0.153}, "H11": {"Vzz_1e21_V_per_m2": 2.84, "asymmetry": 0.03, "isotope": "2H", "quadrupole_coupling_size_MHz": 0.196, "highest_NQR_line_MHz": 0.149}, "O1": {"Vzz_1e21_V_per_m2": 15.1, "asymmetry": 0.41, "isotope": "17O", "quadrupole_coupling_size_MHz": 9.38, "highest_NQR_line_MHz": 2.73}, "O2": {"Vzz_1e21_V_per_m2": -13.7, "asymmetry": 0.25, "isotope": "17O", "quadrupole_coupling_size_MHz": 8.5, "highest_NQR_line_MHz": 2.52}, "N1": {"Vzz_1e21_V_per_m2": -5.29, "asymmetry": 0.62, "isotope": "14N", "quadrupole_coupling_size_MHz": 2.61, "highest_NQR_line_MHz": 2.36}, "N2": {"Vzz_1e21_V_per_m2": -7.0, "asymmetry": 0.49, "isotope": "14N", "quadrupole_coupling_size_MHz": 3.46, "highest_NQR_line_MHz": 3.02}, "Br": {"Vzz_1e21_V_per_m2": 75.3, "asymmetry": 0.12, "Vzz_axis": "towards a neighbouring C", "isotope": "79Br", "quadrupole_coupling_size_MHz": 562, "highest_NQR_line_MHz": 282}}}, "structure": {"cell": {"a": 7.332, "b": 7.117, "c": 11.886, "alpha": 81.78, "beta": 88.15, "gamma": 68.72}, "sites": [["C", "2i", 0.0184, 0.2375, 0.0274], ["C", "2i", 0.0579, 0.1272, 0.1354], ["C", "2i", 0.0898, 0.9178, 0.803], ["C", "2i", 0.1035, 0.1764, 0.5106], ["C", "2i", 0.1008, 0.6937, 0.5132], ["C", "2i", 0.162, 0.0502, 0.6133], ["C", "2i", 0.1694, 0.6984, 0.0188], ["C", "2i", 0.2447, 0.1656, 0.4264], ["C", "2i", 0.2787, 0.851, 0.8495], ["C", "2i", 0.318, 0.7414, 0.958], ["C", "2i", 0.3325, 0.3463, 0.7642], ["C", "2i", 0.3329, 0.4572, 0.6465], ["H", "2i", 0.1045, 0.8786, 0.323], ["H", "2i", 0.1325, 0.2736, 0.9797], ["H", "2i", 0.2029, 0.0791, 0.1735], ["H", "2i", 0.2325, 0.2637, 0.7678], ["H", "2i", 0.2869, 0.4526, 0.8264], ["H", "2i", 0.3159, 0.9568, 0.6278], ["H", "2i", 0.3958, 0.8827, 0.8025], ["H", "2i", 0.3877, 0.3543, 0.5832], ["H", "2i", 0.4213, 0.553, 0.6419], ["H", "2i", 0.4639, 0.6905, 0.9949], ["H", "2i", 0.48, 0.238, 0.7871], ["O", "2i", 0.1308, 0.5863, 0.6171], ["O", "2i", 0.2323, 0.6857, 0.4456], ["N", "2i", 0.0394, 0.0342, 0.6954], ["N", "2i", 0.362, 0.1518, 0.3568], ["Br", "2i", 0.2232, 0.5483, 0.167]], "relaxed_in": "r²SCAN+rVV10", "starting_structure": "a measured one from the Crystallography Open Database"}, "ground_state": {"method": "r²SCAN+rVV10", "program": "dft", "energy_above_hull_meV_per_atom": 272, "magnetic_order": "none"}, "notes_on_the_results": {"notes": ["By Löwdin's projections, Br's p orbital along the axis of Vzz holds 1.18 electrons, and the two across it 1.94 each on average. These counts move charge from anions to cations, so they compare only between sites with like neighbours, and to about 0.03 electron. In our tests such counts followed large changes of a gradient, but not always those of about 10%.", "Where the asymmetry is near 1, Vzz's sign and axis say little.", "The remaining notes are on the crystal's structure and ground state.", "Its volume ends 8% smaller than in the measured structure from which it began. The calculation leaves out thermal and zero-point expansion."]}, "run_times": {"this_property": ["r²SCAN+rVV10 single point with electric field gradients (56 atoms, 80 k-points): 25 s on 16 vCPUs (AMD EPYC).", "r²SCAN+rVV10 single point (56 atoms, 80 k-points): 37 s on 16 vCPUs (AMD EPYC).", "Together these used 17 vCPU-minutes."]}}